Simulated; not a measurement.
{"fragment": "HCOOH", "formula": "CH2O2", "covered_by": "PhEt*, 3 in the cell, or 1.8 a nm²", "abbreviations": {"PhEt": "ethylbenzene, C8H10"}, "face": "Ru(10-15)", "about": "Part of a network of reactions for the thermal atomic layer deposition of Ru on itself. The slab was cut from the crystal at rev-vdW-DF2's lattice (a = 2.711, c = 4.276 Å), and is 7.2 Å thick, with its lowest 50% of atoms held. It has narrow (0001) terraces, between steps of both close-packed sorts. In rev-vdW-DF2's tests of this slab with Cl, CO and an adatom, a finer k-mesh than the energies' moved an energy of adsorption by up to 0.01 eV (0.6%), a wider cell (where the site was the same) by 0.01 eV (0.6%), and more held layers by 0.13 eV (7.0%), where the percentages are of those energies' mean size.", "method": "Plane-wave PAW DFT in our DFT code. rev-vdW-DF2 made the structures and vibrations, from starts that learned potentials proposed, and r²SCAN+rVV10, optB88-vdW and RPBE are single points on those structures. optB88-vdW is close kin to rev-vdW-DF2, so their agreement shows little. RPBE has no dispersion, so it binds large fragments too weakly, to the slab and to each other. A star marks what is adsorbed. Energies are electronic, with no zero-point energy unless they say so. PET-MAD ran with D3 dispersion. The slab is Ru100, with its lowest 50 atoms held, in a cell of 1.69 nm² by 25 Å, with a dipole correction. Its k-mesh is 2×2 shifted for structures and 2×2 shifted for energies, which are extrapolated from a Gaussian smearing of 0.2 eV. Each energy had a search for lower electronic states. rev-vdW-DF2's also tested for a magnet, and the other methods have spin only where it found one. In a bond or a structure the slab's atoms are marked (s) and the layer's (l), and z is from the slab's highest atom under the layer alone. Atoms count as bonded within 1.22 times the sum of their covalent radii plus 0.1 Å, and hollows of different stacking aren't told apart. Wavenumbers are with the slab held still, so by the reduced mass the stretch of a bond to one of its atoms is too low, by up to about half where that atom is much the lighter. The layer is held still too, so the stretch of a heavy atom's bond to one of its light atoms can be several times too low. The layer's copies are spectators, and whatever the equation names is added to them. Every structure has that same count, which stay whole on the slab but are arranged anew, and its energy is taken against the layer alone, as its own search arranged it, which needn't be the lowest way. What is added can squeeze the spectators into the rest of a small cell, which can cost more than on a wide face at this coverage. Only a metal atom that is added, bare or in a complex, may bond to spectators, and not if one of its ligands is their like. Any other bond to one counts as another species, and so as another step. Whether such a layer would form, or last at a process's temperature, isn't tested here.", "the_layer_alone_in_rev-vdW-DF2": {"copies_by_their_bonds": {"C to 1 Ru (×6)": 2, "C to 1 Ru (×5)": 1}}, "known_errors": ["Against 9 binding energies of H, O and small molecules on Ru, Rh and Ir, derived from measurements, the mean absolute error was 0.33 eV (29% of the mean size) in rev-vdW-DF2, 0.49 (43%) in r²SCAN+rVV10, 0.33 (29%) in optB88-vdW and 0.29 (25%) in RPBE. In rev-vdW-DF2, all of them were too strong. RPBE's error is mostly that of NH₃ and two alkanes, which it binds too weakly or not at all. In rev-vdW-DF2, 7 differences between them of over 0.2 eV (0.61 on average) were 25% off, and 100% had the right sign. So rev-vdW-DF2 missed our pass mark (0.2 eV and 25%, with differences under 50% off and 85% right in sign). Trends between faces are barely tested. No measured case had a halogen, a precursor or a large ligand, or was on Mo or a compound.", "That check is of clean faces. Among spectators only two values were checked, water's binding among O on Ru and CO's barrier to burning among O on Rh (with 0.44 of a layer, against the measured 0.5), and the mean absolute error was 0.18 eV (20% of the mean size) in rev-vdW-DF2, 0.33 (37%) in r²SCAN+rVV10, 0.18 (21%) in optB88-vdW and 0.27 (30%) in RPBE. These are too few for a pass.", "A lower arrangement may exist. A fragment that is no step's reactant has seldom had such a start.", "Of 161 random states and tops on covered faces, a search twice as long from another seed found one lower by over 0.1 eV for 29 (18%), by 1.12 eV at most, and only a higher one for 25. It found one for 1 of the 2 that had none.", "In 14 random cases with no spin in the narrower cells, VASP's r²SCAN+rVV10 gave the saddles' heights over their two ends within 0.008 eV of this program's on average (1.0% of their mean size), and 0.04 eV at worst."], "search": "The learned potential PET-MAD relaxed 66 starts, and then 32 changes to the lowest. Some were set aside, as it broke up (1 start). Another learned potential relaxed the lowest again. DFT relaxed 4 of the proposed structures.", "reaction": "HCOOH(g) → HCOOH*", "its_energy_eV": {"covered": {"rev-vdW-DF2": -1.23, "r²SCAN+rVV10": -1.48, "optB88-vdW": -1.27, "RPBE": -0.32, "range": "1.16 eV, 108% of their mean size (0.25 eV without RPBE)", "signs": "agree"}, "clean": {"rev-vdW-DF2": -1.31, "r²SCAN+rVV10": -1.6, "optB88-vdW": -1.29, "RPBE": -0.52}}, "rise_from_the_clean_face_eV": {"rev-vdW-DF2": 0.07, "r²SCAN+rVV10": 0.12, "optB88-vdW": 0.02, "RPBE": 0.2, "range": "0.18 eV, 176% of their mean size (0.10 eV without RPBE)", "signs": "too near zero to tell"}, "in_rev-vdW-DF2": {"bonded": "O to 1 Ru (×2); C to 1 Ru", "bonded_on_the_clean_face": "O to 1 Ru (×2); C to 1 Ru", "bonds_to_the_slab_Å": {"O1–Ru(s)": [2.02], "C2–Ru(s)": [2.11], "O4–Ru(s)": [2.38]}, "own_bonds_Å": {"O1–C2": 1.33, "C2–H3": 1.1, "C2–O4": 1.45, "O4–H5": 0.98}, "bader_charge_e": -0.59, "bader_charges_e": {"O1": -1.07, "C2": 0.89, "H3": 0.05, "O4": -1.01, "H5": 0.55}, "work_function_eV": {"the_layer_alone": 3.6, "with_it": 3.68}, "wavenumbers_cm-1": "53 105 134 182 375 381 452 560 794 984 1079 1207 1301 2927 3514", "to_the_nearest_spectators_Å": ["H5–H(l) 2.13", "O1–H(l) 2.35", "O4–H(l) 2.62"], "structure_Å": "O1 0.00 0.00 1.93; C2 0.80 -1.06 1.88; H3 1.69 -1.03 2.54; O4 0.16 -2.34 2.10; H5 -0.76 -2.23 1.75; Ru(s) -0.14 0.42 -0.04; Ru(s) 1.24 -1.95 0.02; H(l) -2.66 -3.17 1.91; H(l) -0.05 2.32 2.28; H(l) -0.32 -4.90 1.83"}, "notes": ["Some of the clean face's values are from a cell of another width."], "doubts": ["Some of these results are doubtful; see the notes after them."], "notes_on_the_results": {"doubts": ["In rev-vdW-DF2 1 of 4 starts of HCOOH* didn't stay as they were. The lowest of those became COOH* + H*, 0.58 eV below the given state, which may be short-lived.", "In rev-vdW-DF2 1 of 5 starts of HCOOH* on the clean face didn't stay as they were. The lowest of those became COOH* + H*, 0.36 eV below the given state, which may be short-lived."]}, "run_times": ["a search for a fragment's layers with the learned potential PET-MAD (190 atoms): 4,506 s on 16 vCPUs (AMD EPYC).", "anneals by molecular dynamics, and relaxations with a learned potential, and not DFT (154 atoms): 36 s on one shared H100.", "relaxations with a learned potential, and not DFT, 2 runs (154 to 159 atoms): 2 to 5 s each on one shared H100.", "rev-vdW-DF2 relaxation of a slab in our DFT code, 8 runs (154 to 159 atoms): 622 to 1,462 s each on 16 vCPUs (AMD EPYC, Intel Xeon).", "rev-vdW-DF2 single point on a slab in our DFT code, with a search for lower electronic states, 4 runs (154 to 159 atoms): 62 to 994 s each on 16 vCPUs (AMD EPYC).", "a search for a fragment's poses with the learned potential PET-MAD (105 atoms): 786 s on 16 vCPUs (AMD EPYC).", "a search for a fragment's poses among spectators with the learned potential PET-MAD (159 atoms): 774 s on 16 vCPUs (AMD EPYC).", "r²SCAN+rVV10 single point on a slab in our DFT code, with a search for lower electronic states, 2 runs (154 to 159 atoms): 341 to 461 s each on 16 vCPUs (AMD EPYC).", "optB88-vdW single point on a slab in our DFT code, with a search for lower electronic states, 2 runs (154 to 159 atoms): 98 to 121 s each on 16 vCPUs (AMD EPYC).", "RPBE single point on a slab in our DFT code, with a search for lower electronic states, 2 runs (154 to 159 atoms): 127 to 196 s each on 16 vCPUs (Intel Xeon).", "rev-vdW-DF2 force constants of an adsorbate by finite differences in our DFT code (159 atoms): 1,852 s on 16 vCPUs (Intel Xeon)."]}